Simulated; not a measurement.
{"material": "amorphous SiO₂/largely crystalline HfO₂ with an oxide layer of 75% Ce and 25% Tc", "family": "dipole layers between amorphous silica and largely crystalline hafnia", "design": {"dopant": "Ce", "codopant": "Tc", "share": 25}, "added_cations_1e14_per_cm2": {"Ce": 5.44, "Tc": 1.81}, "method": "Learned potentials made this structure. NEP89 quenched the two films, and PET-MAD relaxed them, and then, with every mass set to 25 u, melted the middle of the stack at 5000 K, held it at 3200 K for 4.5 ps, cooled it to 1400 K in 9 ps and then to 100 K, and relaxed it. r²SCAN at 500 eV (PAW, Γ point, dipole correction) then relaxed it for up to 12 steps, towards 0.12 eV/Å. Atoms tagged 0 stayed where the potentials put them, and those tagged 2 moved as one body. The undoped stacks' and crystalline oxides' values were calculated beforehand in the DFT code, with the same PAW files. A threshold shift is the vacuum step of a blank, which is the same stack with a layer of HfO₂, less this stack's. In trials with Tc alone, no chain of bonds joined the silica to the hafnia in 8 of 11 cells. The shift of such a cell is that of two separate faces with the oxide between them, and not of a bonded gate stack.", "check_against_measurements": "This method missed its check: for six elements, differences between mean shifts were 0.32 V off, where 0.25 was allowed and predicting no change gives 0.44. That supports a large change's direction, and not its size. The other quantities are unchecked. No measured shift was compared for Ce. No measured shift was compared for Tc.", "limits": "There is no silicon channel, gate metal or fixed charge, and the layer was put at the interface by hand. The potentials have no explicit long-range electrostatics. PET-MAD's energies favour large dipoles more than r²SCAN's do, so it probably exaggerates differences between layers. The slab's free faces can set its gap. The melt's height is fixed by an assumed volume for each oxide, which the added thickness mostly repeats.", "note": "This is one small glass. Its step scatters from glass to glass by 0.6 to 1.2 V, depending on the layer, so only the mean of many is a prediction. A state's shares are as the DFT code divides it among the atoms, and another division would give other shares.", "zero_of_the_shifts": "The blank only adds HfO₂ to HfO₂, which should shift nothing, yet its vacuum step lies 0.26 ± 0.05 V from that of the stack with no layer, for an unknown cause. So the zero of these shifts is unsure by about that much, and those from the blank were mostly more negative than the measured ones.", "threshold_shift_of_all_cells_V": {"mean": -0.52, "standard_error": 0.061, "cells": 114, "mean_from_the_stack_with_no_layer": -0.253}, "r2SCAN": {"vacuum_step_hafnia_less_silica_eV": -1.522, "slab_gap_eV": 1.68, "highest_filled_state_shares": {"Si": 0.0, "O": 0.95, "Hf": 0.04, "Tc": 0.0, "Ce": 0.0}, "lowest_empty_state_shares": {"Si": 0.01, "O": 0.3, "Hf": 0.0, "Tc": 0.32, "Ce": 0.37}, "threshold_shift_V": -0.62, "largest_force_left_eV_per_angstrom": 0.099, "dopants": {"Ce": {"effective_coordination_number": 5.42, "oxygen_bond_angstrom": 2.242, "share_of_its_oxygens_on_Si": 0.36, "share_of_its_oxygens_on_Hf": 0.46}, "Tc": {"effective_coordination_number": 4.32, "oxygen_bond_angstrom": 1.767, "share_of_its_oxygens_on_Si": 0.2, "share_of_its_oxygens_on_Hf": 0.2}}, "Si_O_Si_bridges": 41, "oxygens_on_one_Si": 14, "O_O_bonds": 0}, "structure_from_the_learned_potentials": {"cell_angstrom": [10.5, 10.5, 30.0], "elements": "Si Si O O O Si O Si Si O O Si O O Si O O O O O O Si O O Si Si Si Si O O O Si O O O O Si O Si O O O O O Si O O O Si O O Si O Si O O Si O O O Si O Si O O O O O Si O Si O Hf O Hf O O O O O O O O O Hf Hf Hf Hf O O O O O O O Hf Hf Hf O O O O O Hf Hf O O O O Hf O Hf O O O Hf O Hf Hf O Hf O O Hf O O O O Hf Hf Hf O Hf O O O O O Hf O Hf O O O Tc O O O Ce O O O Ce O Ce O O Ce Ce O Ce O O O O Tc O O O O O", "tags": "110100111011100001001011010000100110001000000011011111000101111100111011111111111121212121222112112221222221222212122122121212212121112121111222111111111111111111111111111", "positions_angstrom": [[3.836, 5.335, 13.224], [5.767, 7.528, 9.418], [6.332, 1.3, 5.051], [4.262, 5.85, 14.732], [5.314, 8.679, 8.258], [4.929, 1.329, 5.904], [8.633, 1.161, 9.318], [8.457, 2.694, 9.921], [2.469, 9.594, 13.148], [9.841, 3.925, 6.778], [7.187, 2.778, 10.907], [6.168, 0.599, 14.402], [1.03, 4.228, 11.387], [1.359, 10.039, 5.297], [8.41, 9.022, 7.245], [3.289, 8.158, 5.478], [5.456, 6.79, 6.274], [4.611, 0.817, 14.913], [3.045, 9.826, 7.49], [9.927, 9.384, 6.816], [4.519, 6.575, 9.833], [8.284, 3.799, 7.24], [2.116, 1.985, 10.551], [9.773, 1.467, 15.946], [10.483, 0.13, 5.943], [10.262, 8.332, 11.94], [7.74, 1.018, 5.825], [6.879, 6.454, 6.969], [4.402, 2.863, 5.985], [0.426, 1.409, 6.813], [9.764, 2.683, 10.901], [3.821, 6.833, 6.257], [3.861, 0.31, 5.214], [5.154, 5.85, 12.417], [0.639, 4.217, 16.596], [8.003, 7.577, 6.64], [0.567, 2.962, 7.204], [3.082, 6.84, 7.735], [0.798, 2.954, 10.42], [7.867, 2.301, 6.812], [8.279, 9.181, 8.837], [9.19, 0.723, 5.072], [6.716, 6.516, 8.588], [3.444, 5.372, 5.63], [4.472, 10.071, 8.264], [1.948, 3.514, 6.63], [7.722, 5.067, 18.95], [3.891, 10.477, 9.745], [2.856, 9.693, 5.86], [9.191, 7.939, 13.097], [4.037, 10.394, 19.153], [3.447, 5.83, 8.912], [6.328, 8.085, 10.809], [7.513, 6.312, 17.826], [8.104, 3.951, 8.831], [0.556, 2.949, 8.822], [3.469, 4.04, 6.58], [1.139, 9.019, 12.43], [7.447, 10.14, 6.607], [7.013, 1.233, 15.623], [6.35, 1.549, 11.513], [2.997, 0.44, 12.315], [1.48, 5.774, 11.298], [0.298, 6.907, 11.28], [3.98, 4.497, 8.085], [5.157, 0.792, 7.438], [2.143, 5.704, 9.818], [7.024, 0.145, 10.96], [3.423, 1.063, 10.863], [7.414, 4.981, 6.544], [8.362, 10.219, 10.079], [9.487, 9.463, 11.013], [5.895, 3.749, 19.477], [6.28, 0.099, 17.938], [7.659, 1.021, 20.952], [2.426, 0.043, 21.09], [8.713, 6.638, 16.805], [4.182, 7.847, 19.33], [6.157, 5.95, 17.05], [3.697, 3.709, 13.37], [9.677, 8.732, 15.529], [9.426, 2.634, 21.268], [2.401, 9.575, 24.941], [4.278, 5.013, 19.155], [2.399, 2.891, 23.415], [5.794, 9.218, 19.516], [5.898, 8.14, 23.421], [8.005, 1.341, 17.362], [4.149, 6.736, 22.935], [5.994, 5.306, 20.921], [9.4, 9.571, 24.945], [7.648, 9.258, 23.128], [2.398, 1.514, 24.888], [0.823, 10.413, 19.189], [7.32, 7.51, 18.946], [4.151, 0.225, 24.512], [2.421, 9.062, 19.549], [0.767, 1.278, 20.824], [2.399, 6.765, 24.89], [0.649, 9.258, 23.125], [0.652, 6.737, 22.934], [3.965, 3.259, 16.075], [0.649, 4.008, 23.122], [5.899, 2.891, 23.415], [7.65, 0.224, 24.514], [2.397, 4.323, 24.942], [7.647, 6.738, 22.934], [2.384, 5.382, 20.858], [4.148, 1.487, 22.931], [7.65, 5.474, 24.514], [0.652, 1.486, 22.929], [9.399, 2.89, 23.415], [9.327, 7.856, 21.212], [5.9, 4.319, 24.944], [5.937, 7.862, 21.256], [4.149, 5.475, 24.516], [7.65, 1.486, 22.93], [7.627, 6.508, 20.837], [0.65, 5.474, 24.513], [9.4, 6.761, 24.888], [9.605, 9.281, 19.572], [4.15, 4.009, 23.127], [9.29, 5.321, 20.981], [9.399, 8.14, 23.419], [0.626, 7.866, 19.35], [4.152, 9.261, 23.124], [9.399, 1.51, 24.884], [6.142, 3.035, 17.48], [2.4, 8.141, 23.418], [4.076, 1.232, 20.846], [0.65, 0.225, 24.511], [7.688, 9.773, 19.943], [4.19, 6.447, 20.765], [0.62, 2.564, 19.268], [5.899, 9.569, 24.949], [5.872, 2.627, 21.225], [9.4, 4.321, 24.942], [2.43, 2.629, 21.233], [9.427, 3.756, 19.517], [5.747, 0.093, 21.048], [0.58, 6.462, 20.786], [5.9, 1.509, 24.882], [7.65, 4.009, 23.125], [5.896, 6.76, 24.89], [9.07, 7.234, 14.926], [6.424, 1.567, 13.122], [9.596, 0.133, 21.082], [9.076, 3.106, 17.539], [5.766, 7.846, 12.902], [7.403, 6.786, 14.527], [0.574, 2.937, 14.32], [8.626, 4.03, 15.124], [5.621, 4.457, 15.673], [2.332, 1.406, 16.608], [2.328, 3.971, 19.181], [0.468, 5.112, 19.174], [2.407, 7.836, 21.265], [2.792, 2.073, 14.467], [0.878, 10.245, 16.643], [10.281, 6.113, 14.654], [4.589, 1.268, 17.244], [3.732, 8.597, 13.145], [1.942, 10.312, 14.514], [7.697, 2.239, 19.364], [4.808, 1.858, 11.104], [10.037, 3.267, 15.708], [2.497, 5.991, 12.541], [2.262, 9.088, 17.447], [9.162, 10.255, 17.803], [6.439, 9.566, 14.022], [4.202, 2.467, 19.196]]}, "structure_after_r2SCAN": {"cell_angstrom": [10.5, 10.5, 30.0], "elements": "Si Si O O O Si O Si Si O O Si O O Si O O O O O O Si O O Si Si Si Si O O O Si O O O O Si O Si O O O O O Si O O O Si O O Si O Si O O Si O O O Si O Si O O O O O Si O Si O Hf O Hf O O O O O O O O O Hf Hf Hf Hf O O O O O O O Hf Hf Hf O O O O O Hf Hf O O O O Hf O Hf O O O Hf O Hf Hf O Hf O O Hf O O O O Hf Hf Hf O Hf O O O O O Hf O Hf O O O Tc O O O Ce O O O Ce O Ce O O Ce Ce O Ce O O O O Tc O O O O O", "tags": "110100111011100001001011010000100110001000000011011111000101111100111011111111111121212121222112112221222221222212122122121212212121112121111222111111111111111111111111111", "positions_angstrom": [[3.751, 5.333, 13.211], [5.76, 7.524, 9.406], [6.332, 1.3, 5.051], [4.066, 5.67, 14.793], [5.314, 8.679, 8.258], [4.929, 1.329, 5.904], [8.613, 1.188, 9.292], [8.457, 2.708, 9.921], [2.53, 9.57, 13.08], [9.841, 3.925, 6.778], [7.198, 2.794, 10.924], [6.203, 0.577, 14.358], [0.992, 4.264, 11.361], [1.359, 10.039, 5.297], [8.41, 9.022, 7.245], [3.289, 8.158, 5.478], [5.456, 6.79, 6.274], [4.663, 0.592, 14.923], [3.045, 9.826, 7.49], [9.927, 9.384, 6.816], [4.52, 6.568, 9.844], [8.284, 3.799, 7.24], [2.088, 1.977, 10.583], [9.851, 1.476, 15.866], [10.483, 0.13, 5.943], [10.312, 8.389, 11.843], [7.74, 1.018, 5.825], [6.879, 6.454, 6.969], [4.402, 2.863, 5.985], [0.426, 1.409, 6.813], [9.759, 2.673, 10.904], [3.821, 6.833, 6.257], [3.861, 0.31, 5.214], [5.176, 5.842, 12.586], [0.777, 4.338, 16.435], [8.003, 7.577, 6.64], [0.567, 2.962, 7.204], [3.082, 6.84, 7.735], [0.784, 2.967, 10.418], [7.867, 2.301, 6.812], [8.279, 9.181, 8.837], [9.19, 0.723, 5.072], [6.716, 6.516, 8.588], [3.444, 5.372, 5.63], [4.472, 10.071, 8.264], [1.948, 3.514, 6.63], [7.82, 5.172, 18.774], [3.873, 10.456, 9.738], [2.856, 9.693, 5.86], [9.245, 8.015, 13.013], [4.143, 10.525, 19.03], [3.452, 5.827, 8.907], [6.347, 8.088, 10.782], [7.604, 6.436, 17.693], [8.104, 3.951, 8.831], [0.556, 2.949, 8.822], [3.469, 4.04, 6.58], [1.225, 9.032, 12.298], [7.447, 10.14, 6.607], [7.052, 1.335, 15.511], [6.314, 1.567, 11.453], [3.111, 0.419, 12.274], [1.459, 5.804, 11.248], [0.284, 6.942, 11.195], [3.98, 4.497, 8.085], [5.157, 0.792, 7.438], [2.134, 5.696, 9.784], [7.011, 0.164, 10.928], [3.426, 1.084, 10.812], [7.414, 4.981, 6.544], [8.362, 10.249, 10.05], [9.53, 9.542, 10.965], [5.99, 3.883, 19.333], [6.404, 0.189, 17.813], [7.758, 1.168, 20.821], [2.536, 0.182, 20.97], [8.824, 6.715, 16.671], [4.298, 7.982, 19.213], [6.259, 6.132, 16.875], [3.53, 3.719, 13.104], [9.748, 8.823, 15.408], [9.504, 2.77, 21.124], [2.509, 9.71, 24.809], [4.387, 5.159, 19.032], [2.507, 3.026, 23.283], [5.91, 9.357, 19.399], [6.007, 8.274, 23.289], [8.131, 1.375, 17.218], [4.257, 6.871, 22.803], [6.115, 5.433, 20.781], [9.509, 9.706, 24.814], [7.757, 9.393, 22.996], [2.507, 1.65, 24.756], [0.923, 10.537, 19.074], [7.451, 7.634, 18.812], [4.259, 0.36, 24.381], [2.53, 9.19, 19.428], [0.871, 1.401, 20.698], [2.508, 6.9, 24.759], [0.758, 9.393, 22.993], [0.76, 6.872, 22.802], [4.267, 3.104, 15.669], [0.757, 4.143, 22.991], [6.008, 3.026, 23.284], [7.759, 0.359, 24.382], [2.505, 4.458, 24.81], [7.756, 6.873, 22.803], [2.492, 5.521, 20.727], [4.256, 1.622, 22.8], [7.758, 5.61, 24.382], [0.76, 1.621, 22.798], [9.508, 3.025, 23.283], [9.435, 7.979, 21.092], [6.009, 4.454, 24.812], [6.051, 7.988, 21.124], [4.257, 5.61, 24.384], [7.759, 1.621, 22.799], [7.733, 6.639, 20.719], [0.758, 5.609, 24.381], [9.508, 6.896, 24.756], [9.702, 9.402, 19.489], [4.258, 4.144, 22.995], [9.38, 5.441, 20.839], [9.508, 8.275, 23.287], [0.729, 7.99, 19.227], [4.261, 9.396, 22.992], [9.508, 1.645, 24.752], [6.214, 3.258, 17.325], [2.509, 8.276, 23.286], [4.185, 1.369, 20.714], [0.759, 0.36, 24.379], [7.792, 9.902, 19.859], [4.309, 6.581, 20.64], [0.716, 2.691, 19.137], [6.007, 9.704, 24.818], [5.999, 2.757, 21.081], [9.508, 4.456, 24.81], [2.535, 2.772, 21.086], [9.53, 3.879, 19.383], [5.846, 0.228, 20.928], [0.679, 6.587, 20.658], [6.009, 1.644, 24.751], [7.758, 4.144, 22.993], [6.005, 6.895, 24.758], [9.167, 7.311, 14.822], [6.257, 1.562, 13.063], [9.702, 0.271, 20.973], [9.21, 3.187, 17.371], [5.847, 7.871, 12.872], [7.514, 6.791, 14.398], [0.726, 2.822, 14.284], [8.834, 4.088, 14.919], [5.772, 4.561, 15.534], [2.453, 1.509, 16.481], [2.432, 4.099, 19.077], [0.566, 5.234, 19.055], [2.513, 7.966, 21.131], [2.899, 2.042, 14.281], [0.959, 10.329, 16.547], [10.438, 6.26, 14.557], [4.659, 1.335, 17.107], [3.791, 8.577, 13.144], [1.977, 10.296, 14.426], [7.8, 2.342, 19.184], [4.802, 1.91, 10.967], [10.175, 3.322, 15.628], [2.486, 6.072, 12.477], [2.38, 9.194, 17.336], [9.251, 10.284, 17.69], [6.616, 9.579, 13.96], [4.311, 2.602, 19.049]]}, "run_times": ["melt and quench of 2 cells with the learned potential PET-MAD, 64 runs (171 atoms): 2,659 to 7,281 s each on 4 vCPUs (AMD EPYC, Intel Xeon).", "r²SCAN relaxation, 127 runs (171 atoms): 703 to 15,956 s each on 16 vCPUs (AMD EPYC, Intel Xeon).", "HSE06 single point, 4 runs (171 atoms): 905 to 3,491 s each on 16 vCPUs (AMD EPYC, Intel Xeon).", "r²SCAN relaxation, with no result as it passed its time limit: 21,604 s on 16 vCPUs (AMD EPYC)."]}